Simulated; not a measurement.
{"film": "hydrogenated amorphous silicon, with 10% H", "gas": "O₂", "method": "Plane-wave PAW DFT in VASP 6.6.1, at Γ, in fixed periodic cells with one neutral molecule or atom of the gas. The learned potential PET-MAD-S 1.6, with D3, proposed the sites and paths, and chose the optimiser's steps. It knows no spin, so it was shown N₂ in place of O₂. The search can therefore miss places where O₂ takes an electron from the film or reacts with it. Any structure here was then relaxed on r²SCAN+rVV10's own forces, with a cutoff of 400 eV and VASP's standard PAW datasets for most non-metals. Those settings also gave the vibrations, and leave multiple bonds such as N₂'s about 1% too long. Energies are single points at those structures, with more accurate datasets and a cutoff of 600 eV, in r²SCAN+rVV10, rev-vdW-DF2, PBE0-D3(BJ) and r²SCAN. The last lacks long-range dispersion, and any of them may prefer another site or path than the first's. O₂ is held in its triplet. Energies have no zero-point or thermal term, unless they say so.", "cells": "The film is modelled by 6 periodic cells, with no surface, which were chosen from 20 for a low energy, a wide gap and few dangling bonds. First learned NEP potentials quenched them from the melt at a median of about 20 K/ps and a chosen density, with springs against gas molecules, and the learned PET-MAD-S 1.6 annealed those. r²SCAN, in an earlier build of our DFT code, then aged each by keeping whichever of over 100 local disturbances lowered it, and r²SCAN+rVV10 relaxed it to zero stress. This case tried 5 of them, with their atoms relaxed again in VASP.", "check_against_measurements": "This case has no verdict of its own. r²SCAN+rVV10's medians, with zero-point energy, were compared with measurements by marks that were set beforehand. Plain, melt-quenched amorphous SiO₂ passes, against silica glass. For He, Ne, H₂, O₂, Ar and N₂ the barriers to diffusion are off by 0.11 eV (14%) on average, and the permeabilities, at 200 to 1,000 °C, by a factor of 5. With Kr too, the permeabilities' activation energies are off by 0.16 eV (19%). Ar's barriers are too high, and O₂'s and N₂'s too low. SiO₂ of ordinary density that was built by bond switching is too open: its permeabilities are about 30 times too high, and their activation energies just miss their mark of 25%. A looser set of four barriers to diffusion, whose real films may differ from these cells, is off by 44%, and misses its mark of 35%. He's in amorphous ZrSiO₄ is within 1%, and water's is too low by under 10% in SiO₂ and by about a quarter in porous SiCOH, but H₂'s in hydrogenated carbon is six times too high. Against membranes that probably have pores or defects, with no mark, the activation energies of He and H₂ in SiC:H are six to eight times too high, and in the most methylated SiCOH, He's is about 20% too high and CO₂'s a third of the measured one. So a deposited film may pass a gas far more easily than these cells do.", "known_errors": "These are of the barrier to permeation in r²SCAN+rVV10, with percentages of the values' mean size. A case's cells scatter by 0.42 eV (37%) on average, as a standard deviation, so a median of five is itself rough. In cells of 22 films, nearly all of light elements, eight k-points or single points in a second code (our DFT code) each moved it by under 0.01 eV (under 1%) on average. Relaxing at the final settings moved it by 0.02 eV (1%), mostly through one cell that fell by a fifth. In the learned potential, eight copies of the cell with one molecule lowered it by 0.04 eV (3%) on average, and by up to 0.12 eV, in the 20 that converged. A harder search from another seed gave the same value, to 0.03 eV, in 24 of 28 cells, a lower one in two, a higher one in one, and no path in one. ", "film_alone": {"atoms_in_a_cell": {"H": 12, "Si": 108}, "density_g_per_cm3": 2.16, "median_gap_at_Γ_eV": {"r²SCAN+rVV10": 1.17, "rev-vdW-DF2": 1.01, "PBE0-D3(BJ)": 2.23, "r²SCAN": 1.18}}, "definitions": "A cell's path is the lowest that was found on which the gas can go on without end, in any one direction, through the periodic film. A window is a narrow place between two voids, and a top is a maximum of the energy along a path. The barrier to permeation is the highest top's energy minus the free gas's, and is negative where the whole path lies below that. The barrier to diffusion is that top's energy minus the cell's lowest site's, for a gas that has come to equilibrium among the sites. The gas has to stay whole, with no new covalent bond, though it may bind to a metal's ion, and H₂O, NH₃, HF and H₂ to any cation. Nothing here includes pinholes, cracks, grain boundaries, pores wider than a cell or transport after a reaction, any of which can carry far more in a real film. The potential searched the windows, dropping any hop in which the gas reacts, and it alone shows that a path joins up. DFT converged those of its tops that could be the highest, and their rivals, and then relaxed to both sides of the highest. A ring is a loop of the film's bonds at that top. The gas is followed in straight lines from the top to the minima on both sides, and may cross the smallest ring well before or after the top, which counts only if that ring is still whole. A larger ring is also named if one was found around the gas at the top. A top's lowest vibration is taken for the one along the path, and is left out. The gas's vibrations are harmonic, with the film held. One whose force constant is negative or under 0.05 eV/Å² is listed as soft, and is raised to that wherever it's used. The film's strain energy is that of its atoms as they stand, with the gas taken away, minus the relaxed film's. Two of the film's atoms count as bonded up to 0.33 Å beyond their covalent radii's sum, but not a metal to a metal, Si or Ge, nor two cations that only share an edge. A bond is listed as broken or made only if their distance also changes by more than 0.5 Å.", "cells_with_a_value": 1, "doubts": ["Some of these results are doubtful; see the notes after them."], "median_barrier_to_permeation_eV": {"r²SCAN+rVV10": 1.21, "rev-vdW-DF2": 1.07, "PBE0-D3(BJ)": 1.39, "r²SCAN": 1.44}, "methods_with_dispersion_agree_on_that": {"on_the_sign": true, "spread_eV": 0.32, "as_a_percent_of_r²SCAN+rVV10's": 26}, "median_barrier_to_diffusion_eV": {"r²SCAN+rVV10": 1.25, "rev-vdW-DF2": 1.16, "PBE0-D3(BJ)": 1.29, "r²SCAN": 1.26}, "r²SCAN+rVV10's_medians_with_the_gas's_zero-point_energy_eV": {"permeation": 1.23, "diffusion": 1.26}, "rough_permeability": {"about": "By transition-state theory at each cell's highest top alone: (kT/h) × (q_top/q_gas) × exp(−E/kT) × L²/(3V) ÷ RT. E is the barrier to permeation with no zero-point energy, L the path's repeat and V the cell's volume. q_top is the partition function of the gas's vibrations there, less the lowest, and q_gas the free ideal gas's in a unit volume, both from the bottoms of their wells. Every method takes r²SCAN+rVV10's vibrations. For a dilute gas, the flux through a film is this times the difference in pressure, divided by the thickness. It leaves out other paths and tops, tunnelling, the film's own motion and any change in the film on heating. It's therefore uncertain by a power of ten at best, and by many where the barrier is high, the film is cold or the cells differ.", "median_log10_of_mol_per_m_s_Pa": {"25 °C": {"r²SCAN+rVV10": -36.2, "rev-vdW-DF2": -33.9, "PBE0-D3(BJ)": -39.4, "r²SCAN": -40.2}, "200 °C": {"r²SCAN+rVV10": -28.5, "rev-vdW-DF2": -27.0, "PBE0-D3(BJ)": -30.4, "r²SCAN": -31.0}, "400 °C": {"r²SCAN+rVV10": -24.5, "rev-vdW-DF2": -23.4, "PBE0-D3(BJ)": -25.8, "r²SCAN": -26.2}}, "r²SCAN+rVV10's_in_each_cell": {"25 °C": [-36.2], "200 °C": [-28.5], "400 °C": [-24.5]}}, "by_cell": {"cell 4": {"search": "The potential tried 71 windows and relaxed 12 hops among 22 sites, in 14,039 force calls. The path repeats after 13.6 Å. DFT was run at 1 of its 3 tops, and at 0 of rival paths.", "highest_top": {"energy_above_the_free_gas_eV": {"r²SCAN+rVV10": 1.21, "rev-vdW-DF2": 1.07, "PBE0-D3(BJ)": 1.39, "r²SCAN": 1.44}, "r²SCAN+rVV10": {"it_is": "a converged saddle", "zero-point_energy_above_the_free_gas's_eV": 0.03, "gas's_wavenumbers_per_cm": [140, 160, 230, 240, 1320], "gas's_bonds_Å": [1.25], "nearest_contacts_Å": "O···H 2.11, O···H 2.17, O···H 2.23, O···H 2.69, O···Si 2.72, O···H 2.77", "gas's_Bader_charge": -0.27, "gas's_share_of_its_free_spin": 0.85, "from_its_centre_to_the_untouched_film's_nearest_atom_Å": 1.32, "film's_largest_move_Å": "H 0.83", "film's_strain_energy_eV": 0.66, "film's_bonds_changed": "none", "gas's_atoms_from_its_centre_Å": "O -0.46 -0.06 -0.41; O 0.46 0.06 0.41", "film's_atoms_within_4_Å_of_that_centre": "H -1.18 -1.35 1.09; H 1.42 -0.75 -1.36; H 0.36 1.83 -1.27; H 0.79 -2.54 -0.23; Si -1.08 -0.83 2.47; Si -0.11 2.90 -0.36; Si 1.70 -0.11 -2.65; Si 0.71 2.58 1.88; H -2.54 0.42 -2.19; Si -1.22 1.52 2.75; Si 0.28 -3.79 -0.86"}}, "barrier_to_diffusion_eV": {"r²SCAN+rVV10": 1.25, "rev-vdW-DF2": 1.16, "PBE0-D3(BJ)": 1.29, "r²SCAN": 1.26}}}, "notes_on_the_results": {"doubts": ["The gas broke up or bonded to the film in r²SCAN+rVV10's runs at 6 of 16 sites and tops. Those runs are left out. Many starts force it into tight places, so that share isn't a likelihood. Such a reaction could hold it more tightly, or carry it through in another form. A path also has to go round any hop in which it reacts, which can make the barrier far higher.", "There is no value in cells 1 and 5. The learned potential found no endless path on which the gas that it was shown stays whole, so DFT had none to try.", "There is no value in cell 2. r²SCAN+rVV10 was run at 3 of the proposed tops, which left no path whose highest top it had converged. The gas reacted at 2.", "There is no value in cell 3. r²SCAN+rVV10 was run at 1 of the proposed tops, which left no path whose highest top it had converged. The gas reacted at 1.", "A cell with no path may be one of the higher ones, which would leave the medians too low.", "In r²SCAN+rVV10 the gas reacts with the film on its way down from cell 4's highest top. That top is still counted, but the gas wouldn't stay whole on that path.", "At cell 4's highest top, r²SCAN+rVV10's gap is only 0.20 eV, so another electronic state may be lower."]}, "run_times": ["r²SCAN+rVV10 relaxation and vibrations of the free gas, in VASP (2 atoms): 442 s on 16 vCPUs (AMD EPYC).", "single points in r²SCAN+rVV10, then rev-vdW-DF2, then r²SCAN, then PBE0-D3(BJ), in VASP, 12 runs (2 to 122 atoms): 340 to 8,478 s each on 16 vCPUs (AMD EPYC, Intel Xeon).", "r²SCAN+rVV10 relaxation of the film alone, in VASP, 5 runs (120 atoms): 241 to 416 s each on 16 vCPUs (AMD EPYC, Intel Xeon).", "the search for sites and paths with the learned potential PET-MAD-S 1.6, 5 runs (122 atoms): 891 to 2,411 s each on 16 vCPUs (AMD EPYC, Intel Xeon).", "r²SCAN+rVV10 relaxation of the gas at a site, in VASP, 11 runs (122 atoms): 628 to 2,206 s each on 16 vCPUs (AMD EPYC, Intel Xeon).", "single points in r²SCAN+rVV10, in VASP, 6 runs (120 atoms): 351 to 566 s each on 16 vCPUs (AMD EPYC).", "r²SCAN+rVV10 vibrations of the gas in the held film, in VASP, 6 runs (122 atoms): 2,305 to 4,577 s each on 16 vCPUs (AMD EPYC).", "r²SCAN+rVV10 search for the saddle at a top, in VASP, 5 runs (122 atoms): 1,453 to 4,372 s each on 16 vCPUs (AMD EPYC).", "r²SCAN+rVV10 relaxations from both sides of the highest top, in VASP (122 atoms): 15,402 s on 16 vCPUs (AMD EPYC)."]}